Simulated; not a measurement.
{"formula": "CrTi3Se6", "space_group": "R-3", "property": "magnetic ground state among collinear orders", "method": {"name": "r²SCAN", "program": "dft", "known_error": "On metals of V to Ni other than oxides and halides in our tests, it told rightly whether a magnet has a net moment or is an antiferromagnet in 82 of 96, made strong magnets' net moments 14% too large on average, and gave moments to 13 of 22 that have no magnetic order. Its competing phases and elements may have used any of our builds. Put on one zero, their energies agreed within 0.13 meV per atom in nine of ten, but about one magnetic run in fifty ended in another state."}, "notes": ["The moments are spins alone, and a site's is that within a sphere whose radius is about 0.4 of its atom's shortest bond.", "A label such as Ti2 counts that element's sites, in the structure's order.", "Plain r²SCAN's moments in the antiferromagnetic metals that we tested were about right where the measured ones are large, but 1 to 2 μB too high where those are about 2 μB or less. Plain r²SCAN also gives moments, small or large, to many metals that have no magnetic order.", "Without a U, r²SCAN can turn an insulating sulfide or selenide with moments into a metal, as r²SCAN did GaV₄S₈ in our tests, though most such metals had no gap in HSE06 either."], "caution": "Some of these results are doubtful; see the notes after them.", "values": {"magnetic_order": "antiferromagnetic", "kind_of_order_is_decided_in_this_method": true, "net_moment_μB_per_formula_unit": 0.0, "site_moments_μB": {"Cr": [3.32, -3.32], "Ti2": [0.28, -0.28]}, "list_of_orders": [{"order": "the ground state's order (spins opposed in none of the Cr–Cr pairs at 6.20 Å and all at 7.13 Å)", "energy_meV_per_magnetic_atom": -22}, {"order": "parallel spins (0.5 μB on Ti)", "energy_meV_per_magnetic_atom": 0}, {"order": "spins opposed in 2/3 of the Cr–Cr pairs at 6.20 Å and 2/3 at 7.13 Å", "energy_meV_per_magnetic_atom": 9.3}, {"order": "spins opposed in 2/3 of the Cr–Cr pairs at 6.20 Å and 1/3 at 7.13 Å", "energy_meV_per_magnetic_atom": 35}]}, "structure": {"cell": {"a": 6.21, "c": 18.468}, "sites": [["Cr", "3a", 0, 0, 0], ["Ti", "3b", 0, 0, 0.5], ["Ti", "6c", 0, 0, 0.1697], ["Se", "18f", 0.0024, 0.3344, 0.0836]], "relaxed_in": "r²SCAN", "starting_structure": "a calculated one from the Open Quantum Materials Database"}, "ground_state": {"method": "r²SCAN", "program": "dft", "energy_above_hull_meV_per_atom": 0}, "notes_on_the_results": {"notes": ["By their coarse meshes of k-points, the list's energies can be several meV off.", "Spins are parallel out to 6.21 Å, and opposed in all of the Cr–Cr pairs at 7.12 Å and in all at 9.45 Å. The spins form alternating (001) layers, 6.2 Å apart.", "This is the lowest state found from eight collinear starts. The list's distances and energies, per Cr, are from rougher runs with fewer k-points, on the structure relaxed from parallel spins. With the two compared states relaxed and with the full k-points, this state lies 19.5 meV per Cr below parallel spins."]}}